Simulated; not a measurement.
{"formula": "SrRh4Sn6", "space_group": "I-42m", "property": "Mössbauer parameters", "of": {"nucleus": "119Sn"}, "method": {"name": "r²SCAN", "program": "dft", "known_error": "In our tests its isomer shifts missed 27 measured ones by 0.12 mm/s on average, and its splittings were typically a quarter off, and too large for tin(II)."}, "notes": ["The parameters are for atoms at rest. Velocities are for the γ ray of 23.87 keV. The splitting has the sign of eQVzz, for the excited level's tabulated quadrupole moment Q of −132 mb (Stone, IAEA, INDC(NDS)-0833, 2021). A site's number counts its element's sites in the structure's order.", "The isomer shift is against CaSnO₃ or SnO₂, from the density at the nucleus by a straight line that is fitted to the measured shifts of 27 sites. How well it ranks similar crystals hasn't been tested.", "Spin–orbit coupling is left out, which can move the gradients at and beside Sn. In our tests it moved some heavy elements' by next to nothing, and Bi's in Bi₂Se₃ by over half."], "structure": {"cell": {"a": 7.005, "c": 9.675}, "sites": [["Sr", "2a", 0, 0, 0], ["Rh", "8i", 0.1766, 0.1766, 0.4181], ["Sn", "4c", 0, 0.5, 0], ["Sn", "8i", 0.1726, 0.1726, 0.6993]], "relaxed_in": "r²SCAN", "starting_structure": "a calculated one from the Open Quantum Materials Database"}, "values": {"sites": {"Sn1": {"isomer_shift_mm_per_s": 1.87, "quadrupole_splitting_mm_per_s": -2.35, "Vzz_1e21_V_per_m2": 28.2, "asymmetry": 0.18, "Vzz_axis": "along c"}, "Sn2": {"isomer_shift_mm_per_s": 1.94, "quadrupole_splitting_mm_per_s": 2.08, "Vzz_1e21_V_per_m2": -25.0, "asymmetry": 0.11, "Vzz_axis": "towards a neighbouring Rh"}}, "mean_isomer_shift_mm_per_s": 1.92}, "ground_state": {"method": "r²SCAN", "program": "dft", "energy_above_hull_meV_per_atom": 0, "magnetic_order": "none"}, "notes_on_the_results": {"notes": ["By Löwdin's projections, Sn1's valence shell holds 1.37 s and 2.57 p electrons, of which the p orbital along the axis of Vzz holds 0.65 electrons, and the two across it 0.96 each on average; Sn2's valence shell holds 1.40 s and 2.56 p electrons, of which the p orbital along the axis of Vzz holds 1.01 electrons, and the two across it 0.78 each on average. These counts move charge from anions to cations, so they compare only between sites with like neighbours, and to about 0.03 electron. In our tests such counts followed large changes of a gradient, but not always those of about 10%. In a few test crystals an s electron was worth about +3.6 mm/s of shift, and a p electron −0.4."]}, "run_times": {"this_property": ["r²SCAN single point with electric field gradients (11 atoms, 9×9×9 k-mesh): 17 s on 16 vCPUs (Intel Xeon).", "r²SCAN single point with electric field gradients (11 atoms, 7×7×7 k-mesh): 26 s on 4 vCPUs (AMD EPYC).", "r²SCAN single point (11 atoms, 7×7×7 k-mesh): 42 s on 4 vCPUs (AMD EPYC).", "Together these used 9.1 vCPU-minutes."]}}